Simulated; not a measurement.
{"formula": "CaNi5Ge3", "space_group": "P4/mbm", "property": "band gap", "method": {"name": "HSE06, without phonons or spin–orbit coupling", "program": "dft", "known_error": "In our tests HSE06 closed several narrow gaps, of up to 0.3 eV, and an optical one of 0.75 eV. A zero can also be false where the real crystal has a lower symmetry."}, "values": {"band_gap_eV": 0.0}, "structure": {"cell": {"a": 8.046, "c": 7.77}, "sites": [["Ca", "4g", 0.2485, 0.7485, 0], ["Ni", "2b", 0, 0, 0.5], ["Ni", "2c", 0, 0.5, 0.5], ["Ni", "16l", 0.0253, 0.2462, 0.3234], ["Ge", "4e", 0, 0, 0.1651], ["Ge", "4f", 0, 0.5, 0.1712], ["Ge", "4h", 0.2261, 0.7261, 0.5]], "relaxed_in": "r²SCAN", "starting_structure": "a calculated one from the Materials Cloud three-dimensional crystals database, as copied in the data set Massive Atomic Diversity"}, "ground_state": {"method": "r²SCAN", "program": "dft", "energy_above_hull_meV_per_atom": 0, "band_gap_eV": 0.0, "magnetic_order": "none"}, "run_times": {"this_property": ["HSE06 single point with band energies (36 atoms, 36 k-points, bands at 8 k-points): 89 s on 32 vCPUs (AMD EPYC)."]}}